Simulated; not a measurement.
{"formula": "K2NaInCl6", "space_group": "P2_1/c", "property": "lattice thermal conductivity", "of": {"temperature_K": 600}, "method": {"name": "the phonons' Boltzmann equation with three-phonon, four-phonon and isotope scattering, and wave-like tunnelling between branches, on forces from r²SCAN+rVV10", "program": "The DFT code, phono3py 4.13 and FourPhonon 1.3, with our own scripts for the force constants", "known_error": "In our tests near 300 K, some in PBEsol, crystals that were too anharmonic for this method or had imaginary modes came out at 0.3 to 4 times the measured value."}, "notes": ["The crystal is taken as perfectly ordered, and any mixing of its elements on one kind of site, as in a solid solution, would usually lower the conductivity, and greatly if their masses differ widely.", "An element's sites are numbered in the order in which the structure lists them.", "Wavevectors q are in the reciprocal axes of the conventional cell.", "The remaining notes are on the crystal's structure and ground state.", "The gap of a halide in r²SCAN+rVV10 is typically 25 to 35% too narrow, by our tests."], "caution": "Some of these results are doubtful; see the notes after them.", "values": {"conductivity_W_per_m_K": null}, "structure": {"cell": {"a": 7.017, "b": 7.377, "c": 12.298, "beta": 124.53}, "sites": [["K", "4e", 0.2266, 0.0739, 0.7508], ["Na", "2a", 0, 0, 0], ["In", "2d", 0.5, 0, 0.5], ["Cl", "4e", 0.1596, 0.1864, 0.4545], ["Cl", "4e", 0.2725, 0.7104, 0.4551], ["Cl", "4e", 0.3512, 0.0173, 0.26]], "relaxed_in": "r²SCAN+rVV10", "starting_structure": "a calculated one from the Alexandria database"}, "ground_state": {"method": "r²SCAN+rVV10", "program": "dft", "energy_above_hull_meV_per_atom": 0, "magnetic_order": "none"}, "notes_on_the_results": {"notes": ["The conductivity isn't settled, since in displacements as large as thermal motion's at 600 K the cubic forces are 38.3% of the harmonic ones, and we trust force constants of the lattice at rest only up to 30%. The fitted force constants give no imaginary phonon.", "Its phonons' widths are on average 21.5% of their frequencies, counting none as over 100%, where we trust this perturbation theory only up to 8%. Without four-phonon scattering, whose calculated rates are unsure once they are so high, the mean width would be 12.1%. The solution itself came to 0.44 W/(m K), as a mean over directions. That and the figures below may be far off, and count as no values. In our tests, crystals that were too anharmonic mostly came out at 0.4 to 0.9 times their measured conductivities, but CuI at 4 times. The force constants were fitted to the forces in 70 randomly displaced supercells, with Born charges found by perturbation theory with r²SCAN.", "By direction, the solution came to 0.42 W/(m K) along a, 0.47 along b and 0.42 along c, and its principal values are 0.40, 0.45 and 0.47. The lowest lies 27° from a.", "The heat capacity is 1.56 MJ/(m³ K). In displacements as large as classical thermal motion's, the cubic forces are 38% of the harmonic ones. The strongest bonds set that figure, which says little of a loosely held atom. Over all the modes, most of which carry little heat, the phonons' widths are on average 21.5% of their frequencies, and would be 12.1% without four-phonon scattering. Four-phonon collisions make 32% of the scattering of those that carry the heat.", "Half of the heat is carried by phonons below 30 cm⁻¹, and nine tenths below 181, in a spectrum that reaches 300. Half is carried by free paths of over 3.1 nm, in modes that hold 0.62% of the heat capacity. Half is carried by phonons that are faster than 1.7 km/s, and half by those that live longer than 1.4 ps. These medians follow whichever modes still carry the heat, so more scattering can raise them.", "By frequency, in steps of 25 cm⁻¹ from zero, the shares of the heat are 40, 31, 5, 4, 3, 4, 2, 4 and 2%, with 5% above 225. By branch, counted from the lowest at each wavevector, the first 6 carry 21, 22, 22, 4, 2 and 1%, and the other 54 together 28%.", "These are the 8 modes with the largest shares of the heat on this mesh of 315 wavevectors, each with its number of equivalent wavevectors, its frequency, speed and lifetime, and their joint share: branch 3 at q = (0, 1/7, 0), ×2, 24 cm⁻¹, 3.6 km/s, 4.5 ps, 4.2%; branch 3 at q = (1/9, 0, 0), ×2, 24 cm⁻¹, 3.7 km/s, 3.5 ps, 3.2%; branch 3 at q = (1/9, 0, −1/5), ×2, 20 cm⁻¹, 3.3 km/s, 4.4 ps, 2.9%; branch 3 at q = (0, 0, 1/5), ×2, 26 cm⁻¹, 3.9 km/s, 2.6 ps, 2.5%; branch 2 at q = (0, 1/7, 0), ×2, 14 cm⁻¹, 2.1 km/s, 7.0 ps, 2.4%; branch 1 at q = (1/9, 1/7, 0), ×4, 16 cm⁻¹, 1.7 km/s, 6.0 ps, 2.1%; branch 3 at q = (0, 1/7, 1/5), ×4, 35 cm⁻¹, 3.6 km/s, 1.4 ps, 2.1%; branch 2 at q = (0, 0, 1/5), ×2, 14 cm⁻¹, 2.1 km/s, 6.7 ps, 2.0%. The modes nearest Γ also stand for the longer waves that the mesh misses, so their shares, and those of the lowest frequencies, depend on the mesh. The four-phonon rates are sampled at random, so the lifetime and share of a mode that is scattered mostly that way can be far off.", "It would be 16% higher without four-phonon scattering, the same with one isotope of each element, and the same by relaxation times, which treat every collision as resisting the flow. Tunnelling between modes gives 69% of it, or 0.31 W/(m K), which is left out of the shares of the heat above. Our own correction for the longest sound waves, which phono3py's mesh samples poorly, gives 5% of the conductivity. In grains of 100 nm, whose walls scatter every phonon, it is 0.44 W/(m K), or 100% as much. That includes 0.31 W/(m K) of tunnelling, which was calculated again with the walls' scattering added to the modes' widths. Of the heat in those grains, tunnelling aside, half is carried below 32 cm⁻¹ and nine tenths below 185, and the lowest three branches carry 63%. With tunnelling, the conductivity within such a grain is 0.41 W/(m K) along a, 0.46 along b and 0.41 along c. Tunnelling isn't calculated again for the mean values without four-phonon scattering and with one isotope of each element, but is held at 0.31 W/(m K).", "By the fitted force constants, the lowest optical mode at Γ is 43 cm⁻¹, moving the atoms mostly along a, with 47% of its kinetic energy on Cl (21% on Cl2 and 20% on Cl1), 34% on In and 15% on K; and the lowest mode of the waves that double the cell, at q = (1/2, 0, 0), is 24 cm⁻¹, with 69% of its kinetic energy on Cl (39% on Cl3 and 17% on Cl1) and 26% on K. Under 40 cm⁻¹ the fit can be off by tens of cm⁻¹, and can hide a weak instability. A mode can be low because its atoms are heavy, so these shares needn't show which atom is held most loosely.", "At 600 K its phonons are strongly damped. Heat then also shifts their frequencies, which is left out, and can change the value by a third or more.", "A separate calculation of its harmonic spectrum, by frozen waves, found no imaginary mode at its own wavevectors.", "The remaining notes are on the crystal's structure and ground state.", "Learned potentials relaxed some other structures of this formula and put them higher, and DFT didn't calculate them, so one may still be lower."]}, "run_times": {"this_property": ["Drawing of randomly displaced supercells: 2 s on 4 vCPUs (AMD EPYC).", "r²SCAN+rVV10 single point, 74 runs: from 5 s (60 atoms, 2 k-points) to 51 s (100 atoms, 4 k-points) on 16 vCPUs, summing to 21 min.", "r²SCAN DFPT permittivity and Born charges with their ground state (20 atoms, 24 k-points, further k-points of its own for the field's response): 24 s on 16 vCPUs (Intel Xeon).", "phono3py and FourPhonon, phonon Boltzmann transport with three-phonon scattering and randomly sampled four-phonon processes, after a fit of force constants to given forces (20 atoms, 315 three-phonon q-points): 5.4 min on 16 vCPUs (AMD EPYC).", "Together these used 7.2 vCPU-hours."]}}